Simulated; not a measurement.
{"formula": "KCaMoF6", "space_group": "P-31c", "property": "magnetic ground state among collinear orders", "method": {"name": "r²SCAN+U (U = 2.7 eV on Mo)", "program": "dft", "known_error": "On oxides and halides with a U in our tests, it told rightly whether a magnet has a net moment or is an antiferromagnet in 158 of 184, missed measured ordered moments by 0.3 μB on average, and gave an order to 10 of 11 that really have none. Its competing phases and elements may have used any of our builds. Put on one zero, their energies agreed within 0.13 meV per atom in nine of ten, but about one magnetic run in fifty ended in another state."}, "notes": ["The moments are spins alone, and a site's is that within a sphere whose radius is about 0.4 of its atom's shortest bond. That holds only a third to three quarters of a 4d or 5d ion's spin.", "The gap in r²SCAN+U may be too narrow, but a U on Mo or W can also open a gap in a crystal that is really a metal."], "caution": "Some of these results are doubtful; see the notes after them.", "structure": {"cell": {"a": 5.871, "c": 10.627}, "sites": [["K", "2b", 0, 0, 0], ["Ca", "2c", "1/3", "2/3", 0.25], ["Mo", "2d", "2/3", "1/3", 0.25], ["F", "12i", 0.0243, 0.377, 0.6471]], "relaxed_in": "r²SCAN+U (U = 2.7 eV on Mo)", "starting_structure": "a calculated one from the Alexandria database"}, "values": {"magnetic_order": "ferromagnetic", "kind_of_order_is_decided_in_this_method": false, "net_moment_μB_per_formula_unit": 3.0, "magnetisation_T": 0.22, "site_moments_μB": {"Mo": 1.76, "F": 0.03}, "list_of_orders": [{"order": "parallel spins", "energy_meV_per_magnetic_atom": 0}, {"order": "spins opposed in none of the Mo–Mo pairs at 5.87 Å and half at 6.30 Å", "energy_meV_per_magnetic_atom": 0.0}, {"order": "spins opposed in none of the Mo–Mo pairs at 5.87 Å and all at 6.30 Å", "energy_meV_per_magnetic_atom": 0.0}, {"order": "spins opposed in 2/3 of the Mo–Mo pairs at 5.87 Å and 1/3 at 6.30 Å", "energy_meV_per_magnetic_atom": 0.1}]}, "ground_state": {"method": "r²SCAN+U", "program": "dft", "energy_above_hull_meV_per_atom": 43}, "notes_on_the_results": {"notes": ["By their coarse meshes of k-points, the list's energies can be several meV off.", "The lowest orders that were compared lie within 1 meV per magnetic atom of each other, so in this method the crystal would order only below about 10 K, if at all, unless other pairs of spins couple more strongly.", "The magnetic order is undecided, since the lowest states are too close to rank with confidence. One of them has opposed spins and no net moment, and the values are for another.", "This is the lowest state found from seven collinear starts. The list's distances and energies, per Mo, are from rougher runs with fewer k-points, on the structure relaxed from parallel spins. The gap depends on the order: in r²SCAN+U and on the same k-points, another state, with opposed spins and no net moment, has a gap that is 0.12 eV wider. The list leaves out further states, from +0.1 up."]}}